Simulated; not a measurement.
{"formula": "Ce2AtBr5", "space_group": "Pm", "property": "magnetic ground state among collinear orders", "method": {"name": "r²SCAN+U (U = 1 eV on Ce)", "program": "dft", "known_error": "On oxides and halides of Ce and uranium we have tested it on only two measured magnets, which are too few to give its error."}, "notes": ["The moments are spins alone, and a site's is that within a sphere whose radius is about 0.4 of its atom's shortest bond.", "A label such as Ce1 counts that element's sites, in the structure's order.", "The values with spin–orbit coupling rest on a further run, with no atom moved and the spins started along c. All the others leave it out. A small change in Ce's spin doesn't show that the coupling matters little.", "Nearly all the compounds of At from which the hull is built are copies of like elements' compounds, so a missing competing phase is likelier than usual.", "Spin–orbit coupling, left out unless a result names it, is strong in At. In our r²SCAN tests it raised four astatides' formation energies by 0.2 eV per At atom, lowered KAtF₄'s by as much, and narrowed the astatides' gaps by up to 0.9 eV.", "In our tests on UO₂, CeO₂ and CeF₃, the gap in r²SCAN+U was about 1 to 3 eV too narrow (against the measured gaps in Chen and Kaltsoyannis, J. Phys. Chem. C 126, 11426, 2022; Lukens et al., Chemical Science, 2023; and Itoh et al., Journal of Luminescence, 2009).", "With spin–orbit coupling a gap in r²SCAN+U is usually too narrow, so it needn't be nearer the real one than the gap without."], "caution": "Some of these results are doubtful; see the notes after them.", "structure": {"cell": {"a": 8.249, "b": 4.288, "c": 8.563, "beta": 111.49}, "sites": [["Ce", "1a", 0, 0, 0], ["Ce", "1b", 0.3988, 0.5, 0.7233], ["At", "1a", 0.4298, 0, 0.4415], ["Br", "1a", 0.1204, 0, 0.6718], ["Br", "1a", 0.5991, 0, 0.9664], ["Br", "1b", 0.2754, 0.5, 0.0321], ["Br", "1b", 0.8008, 0.5, 0.7523], ["Br", "1b", 0.9634, 0.5, 0.2275]], "relaxed_in": "r²SCAN+U (U = 1 eV on Ce)", "starting_structure": "a guess, made by putting other elements into another crystal's structure, with its cell estimated from like compounds, by learned potentials and a fit to DFT's volumes"}, "values": {"magnetic_order": "ferromagnetic", "kind_of_order_is_decided_in_this_method": false, "net_moment_μB_per_formula_unit": 2.0, "magnetisation_T": 0.083, "site_moments_μB": {"Ce1": 1.0, "Ce2": 1.0}, "with_spin_orbit": {"sizes_of_spin_moments_μB": {"Ce": 0.99}, "net_spin_moment_μB_per_formula_unit": 1.99}, "without_it_on_the_same_k_points": {"sizes_of_spin_moments_μB": {"Ce": 1.0}, "net_spin_moment_μB_per_formula_unit": 2.0}, "list_of_orders": [{"order": "spins opposed in all of the Ce1–Ce1 pairs at 4.29 Å, none of the Ce2–Ce2 pairs at 4.29 Å, half of the Ce1–Ce2 pairs at 5.12 Å, half at 5.17 Å and half at 6.20 Å", "energy_meV_per_magnetic_atom": -0.3}, {"order": "spins opposed in none of the Ce1–Ce1 pairs at 4.29 Å, all of the Ce2–Ce2 pairs at 4.29 Å, half of the Ce1–Ce2 pairs at 5.12 Å, half at 5.17 Å and half at 6.20 Å", "energy_meV_per_magnetic_atom": -0.3}, {"order": "spins opposed in all of the Ce1–Ce1 pairs at 4.29 Å, all of the Ce2–Ce2 pairs at 4.29 Å, half of the Ce1–Ce2 pairs at 5.12 Å, half at 5.17 Å and half at 6.20 Å", "energy_meV_per_magnetic_atom": -0.3}, {"order": "parallel spins", "energy_meV_per_magnetic_atom": 0}]}, "ground_state": {"method": "r²SCAN+U", "program": "dft", "energy_above_hull_meV_per_atom": 9}, "notes_on_the_results": {"notes": ["By their coarse meshes of k-points, the list's energies can be several meV off.", "The lowest orders that were compared lie within 1 meV per magnetic atom of each other, so in this method the crystal would order only below about 10 K, if at all, unless other pairs of spins couple more strongly.", "The crystal's relaxation moved far from the starting structure.", "The magnetic order is undecided, since the lowest states are too close to rank with confidence. One of them has opposed spins and no net moment, and the values are for another.", "No state is clearly lower than this one, of those found from 17 collinear starts. The list's distances and energies, per Ce, are from rougher runs with fewer k-points, on the structure relaxed from parallel spins. With the two compared states relaxed and with the full k-points, the lowest of them lies 0.2 meV per Ce below this state, which is too little to count. The gap depends on the order: in r²SCAN+U and on the same k-points, another state, with opposed spins and no net moment, has a gap that is 0.13 eV wider. The list leaves out further states, from −0.2 up.", "The electrons with a U may settle in several states, and this is the lowest that a search found in this cell. The orbitals with a U have less symmetry than the starting structure, and the atoms were free to follow. The moment on Ce is the spin alone, without the orbital moment, which opposes the spin and is usually larger. A run that starts from free atoms' orbitals, with high parallel spins, ends instead in another insulating state. That lies 6 meV per atom above the lowest state that a search of the orbitals finds, with both on a starting guess that a learned potential had relaxed and DFT hadn't."]}}